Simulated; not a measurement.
{"film": "amorphous In–Ga–Zn oxide (In:Ga:Zn = 1:1:2)", "defect": "an oxygen vacancy", "method": "Plane-wave PAW DFT in VASP 6.6.1, with the potentials In_d, Ga_d_GW, Zn, O and H, at 450 eV, in a periodic amorphous cell of about 72 metal atoms, made self-consistent at the one k-point (¼, ¼, ¼). Each run begins with a rough one in PBEsol, which in a charged cell gives a BRMIX warning, as it starts from neutral atoms. Every run is a single point at a structure that r²SCAN relaxed in our DFT code, in a cell that a learned potential had quenched. A defect's structure is a minimum from a search about one site. It needn't be the lowest there, nor its charge the stable one. The cell has one defect for about 100 O, and a uniform background cancels any charge. Its O are matched to the perfect film's by the least movement, which also names any vacant site, and a distance from the defect is from the nearest of that site and its H. The O K edge is the absorption of X-rays by one O's 1s electron, in the dipole approximation, as the mean of three polarisations. The cell is made self-consistent, without spin, with a whole 1s electron or half of one taken from that O and from the cell, in the meta-GGA r²SCAN or LAK. With that density held, the empty levels are found at four special k-points. A line's energy is its level, plus the cost in total energy of the whole hole in the same functional, plus one constant for each method, which puts crystalline ZnO's highest peak at 537.6 eV, the median of seven published spectra, which span 1.1 eV. Lines are Gaussians, 1 eV wide at half height, and there are no vibrations or excitations of a second electron. Everything is for 528 to 548 eV. The edge is where the cross-section first reaches 0.25 Mb, the mean energy is weighted by it, and a peak is a maximum that stands out by 3% of the highest. An initial-state shift is the depth of r²SCAN's 1s level with no hole, less the mean in the perfect cell. For that, the levels of the half of the atoms that lie furthest from the defect are aligned with the perfect cell's. The O is the hydroxyl's, or at a vacancy the one within 4 Å whose level the vacancy changes most, up or down. It's compared with the O at the same site of the perfect film. A film's spectrum would be the mean over all its O. In, Ga and Zn count as bonded to O within 2.65, 2.35 and 2.5 Å, and to H within 2.45, 2.2 and 2.25, and H to O within 1.3.", "film's_making": "The film is modelled by 8 cubic, periodic and stoichiometric cells of 162 atoms, with no surface and no hydrogen of their own. A learned potential cooled each from a melt, at 30 K/ps from 1,900 to 700 K, at no pressure. Most compositions were cooled more slowly, but those like this one then tend to crystallise. r²SCAN relaxed the cells to zero pressure, though a cube keeps a shear stress of about 1 GPa, and aged them: it put a vacancy (neutral, and +2) or a proton at each O, or a hydride beside each metal atom, relaxed, undid that and relaxed again, and kept any form that was over 0.04 eV lower with no O–O or metal–metal bond. A wider search can still find lower ones. A sputtered or ALD film isn't made so, and its structure may differ.", "known_errors": "At three sites in r²SCAN with a whole hole, a 3×3×3 mesh in place of the four k-points changed the cross-section by 1% on average, and moved the edge and peaks by at most 0.1 eV, though a faint peak can come or go. No larger cell was tried, and no second code has repeated a spectrum.", "lab_check": "Six measured peaks of crystalline β-Ga₂O₃, In₂O₃ and Mg(OH)₂ were compared with our nearest ones. On the scale that we had fixed beforehand, from the highest peaks of ZnO and MgO, r²SCAN's with a whole hole were 1.0 eV off on average, or 30% of the peaks' spacing, which misses our bar of 15%. That matched different peaks of MgO, so after seeing the spectra we set the scale here on ZnO alone. On it the miss is 0.5 eV (15%) with a whole hole in either functional, which is no fresh test. Half a hole does as well on the oxides, but gives no separate first peak in the hydroxide. The heights weren't checked, and we found no measured spectrum of a film like these or of a defect.", "series": "O K edges: oxygen vacancies in amorphous In–Ga–Zn oxide (In:Ga:Zn = 1:1:2)", "cell": {"name": "cell 4, site 136", "atoms_with_no_defect": "In18 Ga18 Zn36 O90", "side_Å": 12.73, "film's_density_g/cm³": 5.67}, "charge": "0", "metals_about_the_vacant_site_in_the_perfect_film": "InGaZn2", "atoms_within_4_Å_of_the_defect_or_described_below,_by_their_numbers_in_this_cell,_xyz_in_Å": "the vacant site: 0.00 0.00 0.00; In 9: -0.36 1.14 -0.92; Zn 46: 1.24 -0.81 -1.58; Zn 59: -1.11 -1.76 0.86; O 118: 0.41 -1.51 1.94; Ga 35: 0.85 0.15 2.51; O 137: -2.80 -0.98 0.21; O 144: 2.33 -1.95 -0.30; O 160: -0.65 2.98 0.20; O 106: -0.39 1.44 2.85; O 101: 2.53 0.59 1.92; O 113: 2.78 0.42 -1.70; O 75: -2.46 1.60 -1.56; O 100: -1.08 -3.18 -0.56; O 105: 0.51 2.28 -2.49; Zn 48: 1.53 -2.90 1.14; Ga 28: -3.41 0.67 -0.20; In 2: 3.67 -0.33 0.22; O 80: 0.81 -2.09 -2.95; Ga 24: 2.30 2.20 -1.98; O 151: 2.42 3.05 -0.36", "O": "atom 105", "is": "the most changed O within 4 Å", "neighbours_(and_how_many_O_each_metal_has)": "Ga at 1.86 Å (4 O), Zn at 1.91 Å (4 O), In at 2.13 Å (3 O)", "from_the_defect_Å": 3.41, "in_the_perfect_film": "Ga at 1.89 Å (4 O), Zn at 1.98 Å (4 O), In at 2.03 Å (4 O)", "moved_from_there_Å": 0.1, "initial-state_shift_in_r²SCAN_eV": -0.32, "of_which_the_change_from_the_perfect_film_eV": -0.68, "absorption_in_the_perfect_film": {"cross-section_in_Mb_at_every_0.5_eV_from_528_eV": {"r²SCAN, whole hole": "0.00 0.00 0.00 0.00 0.00 0.04 0.17 0.29 0.33 0.34 0.42 0.60 0.80 0.95 1.12 1.19 1.11 1.01 0.89 0.81 0.78 0.68 0.50 0.35 0.28 0.25 0.25 0.28 0.34 0.37 0.34 0.35 0.37 0.39 0.38 0.38 0.41 0.46 0.45 0.43 0.41", "r²SCAN, half a hole": "0.00 0.00 0.00 0.00 0.01 0.06 0.17 0.32 0.38 0.39 0.43 0.54 0.66 0.83 1.03 1.19 1.30 1.23 1.10 1.12 1.15 1.00 0.71 0.49 0.38 0.34 0.34 0.40 0.45 0.43 0.40 0.40 0.43 0.43 0.43 0.44 0.48 0.50 0.49 0.46 0.45", "LAK, whole hole": "0.00 0.00 0.00 0.00 0.01 0.06 0.20 0.27 0.30 0.34 0.47 0.65 0.82 0.92 1.09 1.14 1.06 0.97 0.84 0.77 0.75 0.65 0.47 0.33 0.27 0.25 0.25 0.27 0.33 0.36 0.35 0.36 0.38 0.39 0.36 0.36 0.40 0.45 0.45 0.42 0.41"}, "peaks_in_eV_(and_Mb)": {"r²SCAN, whole hole": "535.4 (1.19), 546.7 (0.46)", "r²SCAN, half a hole": "536.0 (1.31), 537.9 (1.15), 542.1 (0.45), 546.4 (0.50)", "LAK, whole hole": "535.3 (1.15), 546.7 (0.46)"}, "edge_eV": {"r²SCAN, whole hole": 531.29, "r²SCAN, half a hole": 531.27, "LAK, whole hole": 531.28}, "mean_energy_eV": {"r²SCAN, whole hole": 538.49, "r²SCAN, half a hole": 538.68, "LAK, whole hole": 538.45}}, "absorption_with_the_defect": {"cross-section_in_Mb_at_every_0.5_eV_from_528_eV": {"r²SCAN, whole hole": "0.00 0.00 0.00 0.00 0.01 0.03 0.07 0.13 0.23 0.33 0.48 0.64 0.84 1.04 1.03 1.00 1.03 1.02 1.05 0.99 0.80 0.59 0.43 0.37 0.35 0.34 0.33 0.35 0.41 0.43 0.36 0.30 0.29 0.31 0.35 0.39 0.41 0.40 0.38 0.37 0.39", "r²SCAN, half a hole": "0.00 0.00 0.00 0.01 0.03 0.07 0.12 0.19 0.26 0.35 0.44 0.54 0.75 0.88 0.95 1.07 1.10 1.10 1.27 1.40 1.21 0.84 0.63 0.53 0.47 0.44 0.44 0.50 0.55 0.48 0.38 0.34 0.35 0.38 0.43 0.46 0.45 0.42 0.41 0.42 0.44", "LAK, whole hole": "0.00 0.00 0.00 0.00 0.01 0.03 0.08 0.16 0.25 0.34 0.49 0.64 0.84 1.00 0.99 0.98 1.01 0.96 1.00 0.95 0.77 0.56 0.41 0.37 0.35 0.33 0.32 0.34 0.39 0.41 0.35 0.28 0.28 0.30 0.34 0.39 0.41 0.39 0.37 0.37 0.39"}, "peaks_in_eV_(and_Mb)": {"r²SCAN, whole hole": "534.7 (1.06), 537.1 (1.05), 542.4 (0.43), 546.0 (0.41)", "r²SCAN, half a hole": "537.5 (1.40), 542.0 (0.55), 545.6 (0.46)", "LAK, whole hole": "534.6 (1.01), 535.8 (1.01), 537.1 (1.01), 542.3 (0.42), 545.9 (0.41)"}, "edge_eV": {"r²SCAN, whole hole": 532.09, "r²SCAN, half a hole": 531.95, "LAK, whole hole": 531.99}, "mean_energy_eV": {"r²SCAN, whole hole": 538.5, "r²SCAN, half a hole": 538.71, "LAK, whole hole": 538.46}}, "change_from_the_perfect_film_eV": {"edge": {"r²SCAN, whole hole": 0.8, "r²SCAN, half a hole": 0.67, "LAK, whole hole": 0.71}, "mean energy": {"r²SCAN, whole hole": 0.01, "r²SCAN, half a hole": 0.03, "LAK, whole hole": 0.01}}, "run_times": ["r²SCAN ground state, with core levels and field gradients, in VASP, 2 runs (161 to 162 atoms): 636 to 815 s each on 16 vCPUs (AMD EPYC, Intel Xeon).", "r²SCAN single point with a core hole, and its absorption at that density, in VASP, 2 runs (161 to 162 atoms): 1,617 to 2,282 s each on 16 vCPUs (AMD EPYC, Intel Xeon).", "r²SCAN single point with half a core hole, and its absorption at that density, in VASP, 2 runs (161 to 162 atoms): 1,686 to 2,528 s each on 16 vCPUs (AMD EPYC, Intel Xeon).", "LAK single point with a core hole, and its absorption at that density, in VASP, 2 runs (161 to 162 atoms): 2,582 to 2,706 s each on 16 vCPUs (AMD EPYC).", "LAK ground state, with core levels and field gradients, in VASP, 2 runs (161 to 162 atoms): 774 to 976 s each on 16 vCPUs (AMD EPYC)."]}